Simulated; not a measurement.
{"formula": "Ca3Si3O8(OH)2", "space_group": "P-1", "property": "electric field gradients and quadrupole couplings", "method": {"name": "r²SCAN", "program": "dft", "known_error": "In our tests on 74 crystals, 83 quadrupole couplings of various elements lay typically 10% from the measured ones, and within 25% four times in five, though small ones can be far off."}, "notes": ["The gradients are for atoms at rest. Vzz is the tensor's principal value of largest size. A coupling is the size of eQVzz/h, for the isotope's tabulated quadrupole moment Q (Stone, IAEA, INDC(NDS)-0833, 2021). A site's number counts its element's sites in the structure's order.", "Our tests had no ²H. Where water or a CH₃, NH₃ or NH₄ group turns, a measured coupling is an average, and can be far smaller.", "The remaining notes are on the crystal's structure and ground state.", "The gap in r²SCAN is typically 20 to 30% too narrow, by our tests."], "caution": "Some of these results are doubtful; see the notes after them.", "structure": {"cell": {"a": 6.805, "b": 6.953, "c": 9.473, "alpha": 95.74, "beta": 108.68, "gamma": 95}, "sites": [["Ca", "2i", 0.1825, 0.2792, 0.3446], ["Ca", "2i", 0.2427, 0.096, 0.6801], ["Ca", "2i", 0.2676, 0.847, 0.0082], ["H", "2i", 0.0211, 0.4006, 0.6538], ["H", "2i", 0.0862, 0.4694, 0.8796], ["Si", "2i", 0.2705, 0.8023, 0.3759], ["Si", "2i", 0.2762, 0.304, 0.0489], ["Si", "2i", 0.3289, 0.6239, 0.661], ["O", "2i", 0.089, 0.1919, 0.0884], ["O", "2i", 0.0899, 0.6079, 0.2947], ["O", "2i", 0.1477, 0.9748, 0.4193], ["O", "2i", 0.1972, 0.7697, 0.7254], ["O", "2i", 0.2061, 0.4079, 0.5926], ["O", "2i", 0.2118, 0.5008, 0.9693], ["O", "2i", 0.3661, 0.1594, 0.9481], ["O", "2i", 0.4015, 0.8559, 0.2706], ["O", "2i", 0.4136, 0.7212, 0.5323], ["O", "2i", 0.4466, 0.3949, 0.2136]], "relaxed_in": "r²SCAN", "starting_structure": "a measured one from the Crystallography Open Database"}, "values": {"sites": {"Ca1": {"Vzz_1e21_V_per_m2": -2.86, "asymmetry": 0.76, "isotope": "43Ca", "quadrupole_coupling_size_MHz": 2.82, "highest_NQR_line_MHz": 0.567}, "Ca2": {"Vzz_1e21_V_per_m2": 3.01, "asymmetry": 0.48, "isotope": "43Ca", "quadrupole_coupling_size_MHz": 2.97, "highest_NQR_line_MHz": 0.621}, "Ca3": {"Vzz_1e21_V_per_m2": -2.79, "asymmetry": 0.9, "isotope": "43Ca", "quadrupole_coupling_size_MHz": 2.75, "highest_NQR_line_MHz": 0.539}, "H1": {"Vzz_1e21_V_per_m2": 2.01, "asymmetry": 0.11, "isotope": "2H", "quadrupole_coupling_size_MHz": 0.139, "highest_NQR_line_MHz": 0.108}, "H2": {"Vzz_1e21_V_per_m2": 3.3, "asymmetry": 0.1, "isotope": "2H", "quadrupole_coupling_size_MHz": 0.228, "highest_NQR_line_MHz": 0.176}, "Si1": {"Vzz_1e21_V_per_m2": 3.8, "asymmetry": 0.99}, "Si2": {"Vzz_1e21_V_per_m2": 2.68, "asymmetry": 0.96}, "Si3": {"Vzz_1e21_V_per_m2": -3.05, "asymmetry": 0.95}, "O1": {"Vzz_1e21_V_per_m2": 3.82, "asymmetry": 0.4, "Vzz_axis": "towards a neighbouring Si", "isotope": "17O", "quadrupole_coupling_size_MHz": 2.37, "highest_NQR_line_MHz": 0.689}, "O2": {"Vzz_1e21_V_per_m2": 8.42, "asymmetry": 0.74, "Vzz_axis": "at 19° to the line to its nearest atom, an H", "isotope": "17O", "quadrupole_coupling_size_MHz": 5.21, "highest_NQR_line_MHz": 1.44}, "O3": {"Vzz_1e21_V_per_m2": 3.92, "asymmetry": 0.49, "Vzz_axis": "towards a neighbouring Si", "isotope": "17O", "quadrupole_coupling_size_MHz": 2.43, "highest_NQR_line_MHz": 0.698}, "O4": {"Vzz_1e21_V_per_m2": 4.53, "asymmetry": 0.17, "Vzz_axis": "towards a neighbouring Si", "isotope": "17O", "quadrupole_coupling_size_MHz": 2.8, "highest_NQR_line_MHz": 0.836}, "O5": {"Vzz_1e21_V_per_m2": 4.55, "asymmetry": 0.63, "Vzz_axis": "towards a neighbouring Si", "isotope": "17O", "quadrupole_coupling_size_MHz": 2.81, "highest_NQR_line_MHz": 0.792}, "O6": {"Vzz_1e21_V_per_m2": 10.3, "asymmetry": 0.86, "Vzz_axis": "at 16° to the line to its nearest atom, an H", "isotope": "17O", "quadrupole_coupling_size_MHz": 6.35, "highest_NQR_line_MHz": 1.72}, "O7": {"Vzz_1e21_V_per_m2": 3.95, "asymmetry": 0.51, "Vzz_axis": "towards a neighbouring Si", "isotope": "17O", "quadrupole_coupling_size_MHz": 2.45, "highest_NQR_line_MHz": 0.702}, "O8": {"Vzz_1e21_V_per_m2": 4.41, "asymmetry": 0.49, "Vzz_axis": "towards a neighbouring Si", "isotope": "17O", "quadrupole_coupling_size_MHz": 2.73, "highest_NQR_line_MHz": 0.785}, "O9": {"Vzz_1e21_V_per_m2": 7.27, "asymmetry": 0.62, "Vzz_axis": "at 29° to its shortest bond (to Si)", "isotope": "17O", "quadrupole_coupling_size_MHz": 4.5, "highest_NQR_line_MHz": 1.27}, "O10": {"Vzz_1e21_V_per_m2": 7.93, "asymmetry": 0.29, "Vzz_axis": "at 18° to its shortest bond (to Si)", "isotope": "17O", "quadrupole_coupling_size_MHz": 4.91, "highest_NQR_line_MHz": 1.45}}}, "ground_state": {"method": "r²SCAN", "program": "dft", "energy_above_hull_meV_per_atom": 0, "magnetic_order": "none"}, "notes_on_the_results": {"notes": ["By Löwdin's projections, O10's p orbital along the axis of Vzz holds 1.60 electrons, and the two across it 1.80 each on average; O2's p orbital along the axis of Vzz holds 1.54 electrons, and the two across it 1.78 each on average; O6's p orbital along the axis of Vzz holds 1.51 electrons, and the two across it 1.80 each on average. These counts move charge from anions to cations, so they compare only between sites with like neighbours, and to about 0.03 electron. In our tests such counts followed large changes of a gradient, but not always those of about 10%.", "Where the asymmetry is near 1, Vzz's sign and axis say little."]}, "run_times": {"this_property": ["r²SCAN single point with electric field gradients (36 atoms, 96 k-points): 16 s on 16 vCPUs (AMD EPYC).", "r²SCAN single point (36 atoms, 96 k-points): 33 s on 16 vCPUs (AMD EPYC).", "Together these used 13 vCPU-minutes."]}}